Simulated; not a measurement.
{"formula": "C12H15Cl3NO5P", "space_group": "P2_1", "property": "effective masses", "method": {"name": "r²SCAN+rVV10 without spin–orbit coupling or phonons, as the bare bands' conductivity masses, averaged over each edge's carriers at 300 K", "program": "The DFT code and BoltzTraP2 26.3.1"}, "notes": ["A carrier's mass is the harmonic mean over directions.", "The distance to the next band is the least at one k-point, among the states within 0.1 eV of the edge.", "A density-of-states mass gives the effective density of states at 300 K, and can lie under the conductivity mass where a band isn't parabolic.", "Values are capped at 50 mₑ. A heavier mass is only rough, and the interpolation's noise can make it far too light.", "Coordinates of k are in the reciprocal axes of the conventional cell.", "The remaining notes are on the crystal's structure and ground state.", "In a crystal of molecules, the gap in r²SCAN+rVV10 was typically 35 to 45% narrower than by G₀W₀ in our tests."], "structure": {"cell": {"a": 5.605, "b": 15.141, "c": 8.714, "beta": 95.34}, "sites": [["C", "2a", 0.0217, -0.0004, 0.0514], ["C", "2a", 0.0267, 0.4484, 0.1003], ["C", "2a", 0.1228, 0.5, 0.2454], ["C", "2a", 0.1199, 0.8514, 0.448], ["C", "2a", 0.1873, 0.6026, 0.6939], ["C", "2a", 0.2463, 0.3781, 0.902], ["C", "2a", 0.2495, 0.3896, 0.0738], ["C", "2a", 0.2638, 0.5053, 0.7343], ["C", "2a", 0.2636, 0.3184, 0.1946], ["C", "2a", 0.3359, 0.36, 0.3258], ["C", "2a", 0.3473, 0.161, 0.7937], ["C", "2a", 0.3729, 0.4556, 0.2828], ["H", "2a", 0.0079, 0.4955, 0.3393], ["H", "2a", -0.0009, 0.5704, 0.9638], ["H", "2a", 0.1286, 0.9081, 0.881], ["H", "2a", 0.0382, 0.9159, 0.4609], ["H", "2a", 0.1484, 0.5697, 0.2196], ["H", "2a", 0.1521, 0.8196, 0.56], ["H", "2a", 0.2017, 0.9857, 0.1049], ["H", "2a", 0.2017, 0.2514, 0.1775], ["H", "2a", 0.2862, 0.8585, 0.3938], ["H", "2a", 0.2787, 0.1466, 0.6751], ["H", "2a", 0.3471, 0.3344, 0.4421], ["H", "2a", 0.3949, 0.1001, 0.8555], ["H", "2a", 0.4246, 0.3661, 0.865], ["H", "2a", 0.5033, 0.4935, 0.3558], ["H", "2a", 0.5025, 0.2048, 0.7978], ["P", "2a", 0.0385, 0.2922, 0.8256], ["O", "2a", 0.0468, 0.2958, 0.645], ["O", "2a", 0.1585, 0.201, 0.8729], ["O", "2a", 0.2007, 0.8014, 0.1192], ["O", "2a", 0.414, 0.47, 0.6617], ["O", "2a", 0.4436, 0.4473, 0.1285], ["N", "2a", 0.156, 0.4652, 0.8469], ["Cl", "2a", 0.128, 0.1067, 0.3568], ["Cl", "2a", 0.2725, 0.6745, 0.8509], ["Cl", "2a", 0.3298, 0.6391, 0.5319]], "relaxed_in": "r²SCAN+rVV10", "starting_structure": "a measured one from the Crystallography Open Database"}, "values": {"electron_mass_mₑ": 19, "electron_masses_by_direction_mₑ": {"at 6° from a": 8.8, "along b": 44, "at 6° from the normal to the ab plane": 50}, "electron_density_of_states_mass_mₑ": 15, "effective_density_of_conduction_states_at_300_K_per_cm3": 1.4e+21, "conduction_bottom_at": "near k = (0.31, 0, 0.3)", "distance_to_the_next_conduction_band_eV": 0.0, "hole_mass_mₑ": 29, "hole_masses_by_direction_mₑ": {"along b": 12, "at 17° from [101]": "over 50", "at 8° from [10−1]": "over 50"}, "hole_density_of_states_mass_mₑ": 13, "effective_density_of_valence_states_at_300_K_per_cm3": 1.1e+21, "valence_top_at": "zone-boundary point k = (0.5, 0, −0.5)", "distance_to_the_next_valence_band_eV": 0.0}, "ground_state": {"method": "r²SCAN+rVV10", "program": "dft", "energy_above_hull_meV_per_atom": 316, "magnetic_order": "none"}, "notes_on_the_results": {"notes": ["Holes, whose edge lies at the zone-boundary point k = (0.5, 0, −0.5): 12.3 mₑ along b, 77 at 17° from [101] and 110 at 8° from [10−1], with a harmonic mean of 29.0. Their density-of-states mass, with all bands and valleys, is 12.7 mₑ. At the edge's own wavevector, the next band lies 0.07 eV lower. Among the states within 0.1 eV of the edge, that vertical distance falls to zero.", "The remaining notes are on the crystal's structure and ground state.", "Its volume ends 8% smaller than in the measured structure from which it began. The calculation leaves out thermal and zero-point expansion."], "on_the_method": {"known_error": "We have no test on crystals of molecules or on bands as narrow as its electrons' and holes', whose masses depend strongly on the functional, and whose real carriers often hop as small polarons."}}, "run_times": {"this_property": ["r²SCAN+rVV10 single point with band energies, 6 runs (74 atoms, 12 k-points): from 22 s (bands at 1 k-point) to 4.8 min (bands at 320 k-points) on 16 vCPUs, summing to 14 min.", "BoltzTraP2, band interpolation and Boltzmann transport (74 atoms, 10 bands, 214 irreducible k-points): 5 s on 4 vCPUs (AMD EPYC).", "Together these used 3.7 vCPU-hours."]}}